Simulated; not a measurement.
{"formula": "AgCu2PSe4", "space_group": "I-42m", "property": "point defect", "of": {"defect": "Tb on Ag's site"}, "method": {"name": "r²SCAN supercell at one k-point, searched from several starting structures in PBEsol, corrected for its size, and set against HSE06's band edges, with the 4f electrons of Tb held in the core, as many as Tb³⁺ has", "program": "VASP 6.6.1, with our DFT code for the band edges and the permittivity, and pydefect 0.10.1 for the correction", "known_error": "This sort of defect wasn't checked systematically, but donors' levels deeper than 0.1 eV were 0.4 eV from measured ones on average, and anion vacancies' 0.6 eV; any level at which the 4f shell of Tb gains or loses an electron is missing, and so is any charge that needs one; formation energies were 0.5 eV off for Schottky and Frenkel pairs, nearly all in halides, and a like calculation of neutral oxygen vacancies was 0.8 eV off."}, "notes": ["The remaining notes are on the crystal's structure and ground state.", "r²SCAN puts Cu's and Ag's filled d levels too high, so such a compound's gap is typically 0.6 to 1.1 eV too narrow, and can close."], "caution": "Some of these results are doubtful; see the notes after them.", "structure": {"cell": {"a": 5.788, "c": 10.389}, "sites": [["Ag", "2a", 0, 0, 0], ["Cu", "4d", 0, 0.5, 0.25], ["P", "2b", 0, 0, 0.5], ["Se", "8i", 0.2214, 0.2214, 0.3693]], "relaxed_in": "r²SCAN", "starting_structure": "a calculated one from the Alexandria database"}, "values": {"host_band_gap_eV": 1.25, "stable_charges": [2, 1, 0], "further_charges_may_be_stable": true, "transition_levels": [{"charges": "+2/+1", "above_valence_band_eV": 0.62, "below_conduction_band_eV": 0.63}, {"charges": "+1/0", "above_valence_band_eV": 0.68, "below_conduction_band_eV": 0.58}], "formation_energy_with_fermi_level_at_valence_band_top_eV": {"+2": 1.2, "+1": 1.82, "0": 2.49}, "formation_energy_with_fermi_level_in_mid_gap_eV": 2.44, "growth_for_these_energies": {"favours_the_defect": "most", "chemical_potentials_from_elements_at_0_K_eV": {"Tb": -5.34, "Ag": -0.2}, "in_equilibrium_with": ["solid Ag₂PSe₃ from the Materials Project", "solid Cu₃PSe₄ from the Materials Project", "solid TbAgSe₂ (structure by analogy)"]}, "unpaired_electrons_outside_4f_shells": {"+2": 0, "+1": 1, "0": 0}, "capture_of_a_carrier": {"charge_before": 2, "captures": "electron", "zero_phonon_line_eV": 0.63, "relaxation_energy_eV": 0.18, "mean_phonon_energy_meV": 16, "huang_rhys_factor": 11.1, "classical_barrier_to_nonradiative_capture_eV": 0.28, "emission_peak_if_radiative_eV": 0.45, "emission_width_at_300_K_eV": 0.23}}, "ground_state": {"method": "r²SCAN", "program": "our DFT code", "energy_above_hull_meV_per_atom": 0, "magnetic_order": "none"}, "notes_on_the_results": {"notes": ["Charges from +2 to 0 were calculated, in a supercell of 48 atoms whose images lie 10.5 Å apart. There, at one mean-value k-point, away from Γ, VASP relaxed ten defect structures with PBEsol, and then, with r²SCAN, the best at each charge that the defect held. A relaxation stops, often at its first step in the second functional, once it is predicted to gain under 4 meV more in the first or 8 meV in the second, and that gain is counted. One that runs out of steps may have up to 50 meV left. The size correction (after Kumagai and Oba) uses a static permittivity of 12.1 to 12.3 by axis, from our DFT code's perturbation theory with r²SCAN. That functional gives this crystal a direct gap of only 0.53 eV, so the permittivity is a rough one, from a coarse k-mesh that avoids the points of high symmetry.", "Aligned by the mean electrostatic potential, HSE06's valence-band top lies 0.52 eV below r²SCAN's, and its conduction-band bottom 0.21 eV above r²SCAN's, whose gap is 0.53 eV with the supercell's settings. Unless it is said below, a deep level stays put while those edges move, so its depth changes by that edge's shift.", "At a charge of +2, it has 6 Se at 2.77 to 3.23 Å and 4 Cu at 3.31 to 3.37 Å, where Ag had 4 Se at 2.65 Å, and lies 1.1 Å off the site. At a charge of +1, with one unpaired electron and 46% of the atoms' spin on one Tb, two P and one Se, it has 6 Se at 2.79 to 3.20 Å and 4 Cu at 3.33 to 3.40 Å, where Ag had 4 Se at 2.65 Å, and lies 1.0 Å off the site. At a charge of 0, it has 6 Se at 2.70 to 3.21 Å, where Ag had 4 Se at 2.65 Å, and lies 1.1 Å off the site, and 2 Se atoms have moved 0.6 to 0.7 Å towards the defect's site.", "At a charge of +2 the defect can capture an electron from the conduction-band bottom, which frees 0.63 eV. The atoms then move, by 2.9 amu^½ Å in mass-weighted distance, and give 0.18 eV to phonons, so the emission peaks at 0.45 eV. Of that relaxation, 0.04 eV is the correction for the cell's size, mostly for the ions' polarisation beyond it. The motion and its forces are only those within the cell. By the forces that set off that motion, the phonons' mean energy is 16 meV, and so the Huang–Rhys factor is 11. That makes the band 0.13 eV wide at half its height in the cold, and 0.23 eV at 300 K. The two states' parabolas cross 0.28 eV up, which is the classical barrier to capture without light. Any error in HSE06's gap passes into these energies. Stiff modes rule the phonons' mean energy, so the Huang–Rhys factor is a lower bound. This isn't the light of a transition within Tb's own d or f shells, which wasn't calculated. In our tests in GaN, this method's emission peaks were 0.15 to 0.9 eV too low.", "The 4f electrons of Tb are held in the core, so any band edge, level or trapping that they would bring is left out. No run was made at a negative charge, since the search stops where PBEsol shows no level of the defect's own for more electrons, so such a state isn't ruled out.", "The charge +1 is stable by only 0.03 eV, which is within this method's error, so it may not be stable at all. Only the nearest neighbours are listed, so longer bonds may be left out."]}, "run_times": {"this_property": ["Our DFT code, r²SCAN single point (8 atoms, 75 k-points): 7 s on 4 vCPUs (AMD EPYC).", "Our DFT code, HSE06 single point with band energies (8 atoms, 5×5×5 k-mesh, bands at 4 k-points): 80 s on 16 vCPUs (AMD EPYC).", "Our DFT code, r²SCAN single point with band energies (8 atoms, 5×5×5 k-mesh, bands at 4 k-points): 10 s on 4 vCPUs (AMD EPYC).", "Our DFT code, r²SCAN DFPT permittivity and Born charges with their ground state (8 atoms, 75 k-points): 11 min on 4 vCPUs (AMD EPYC).", "Our DFT code, r²SCAN DFPT Γ-point phonons with their ground state (8 atoms, 75 k-points): 11 min on 16 vCPUs (AMD EPYC).", "pydefect, finite-size charge corrections, 9 runs: 2 to 3 s each on 4 vCPUs (AMD EPYC), summing to 21 s.", "Its runs, timed or not, include those on the perfect crystal, and any on an element, but not those behind its hull of competing phases."]}}